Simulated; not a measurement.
{"formula": "Fe2CrAl", "space_group": "P4mm", "property": "magnetic ground state among collinear orders", "method": {"name": "r²SCAN", "program": "dft", "known_error": "On metals of V to Ni other than oxides and halides in our tests, it told rightly whether a magnet has a net moment or is an antiferromagnet in 82 of 96, made strong magnets' net moments 14% too large on average, and gave moments to 13 of 22 that have no magnetic order. Its competing phases and elements may have used any of our builds. Put on one zero, their energies agreed within 0.13 meV per atom in nine of ten, but about one magnetic run in fifty ended in another state."}, "notes": ["The moments are spins alone, and a site's is that within a sphere whose radius is about 0.4 of its atom's shortest bond.", "r²SCAN puts the magnetic metals Cr, Fe and Co too low in energy beside many of their compounds, so one that has been made can seem unstable, most of all where that element is among its competing phases.", "Plain r²SCAN's moments in the antiferromagnetic metals that we tested were about right where the measured ones are large, but 1 to 2 μB too high where those are about 2 μB or less. Plain r²SCAN also gives moments, small or large, to many metals that have no magnetic order."], "caution": "Some of these results are doubtful; see the notes after them.", "structure": {"cell": {"a": 4.061, "c": 2.997}, "sites": [["Fe", "2c", 0.5, 0, 0], ["Cr", "1a", 0, 0, 0.4413], ["Al", "1b", 0.5, 0.5, 0.5101]], "relaxed_in": "r²SCAN", "starting_structure": "a calculated one from the Alexandria database"}, "values": {"magnetic_order": "antiferromagnetic", "kind_of_order_is_decided_in_this_method": true, "net_moment_μB_per_formula_unit": 0.0, "site_moments_μB": {"Fe": [2.52, -2.52], "Cr": [1.87, -1.87], "Al": [0.05, -0.05]}, "list_of_orders": [{"order": "the ground state's order (spins opposed in half of the Cr–Fe pairs at 2.52 Å, none of the Fe–Fe pairs at 2.87 Å and all at 3.00 Å)", "energy_meV_per_magnetic_atom": -97}, {"order": "spins opposed in half of the Cr–Fe pairs at 2.52 Å, half of the Fe–Fe pairs at 2.87 Å and all at 3.00 Å", "energy_meV_per_magnetic_atom": -88}, {"order": "spins opposed in half of the Cr–Fe pairs at 2.52 Å, all of the Fe–Fe pairs at 2.87 Å and none at 3.00 Å", "energy_meV_per_magnetic_atom": -65}, {"order": "parallel spins (0.1 μB on Cr)", "energy_meV_per_magnetic_atom": 0}, {"order": "Cr opposed to Fe (spins opposed in all of the Cr–Fe pairs at 2.52 Å, none of the Fe–Fe pairs at 2.87 Å and none at 3.00 Å) (2.6 μB on Cr)", "energy_meV_per_magnetic_atom": 50}]}, "measured": ["Measured on Fe2CrAl (Fm-3m): saturation moment per atom 0.3952 μB (2 K, SQUID).", "Measured on Fe2CrAl (L2_1, Fm-3m): saturation moment per atom 0.417 μB."], "ground_state": {"method": "r²SCAN", "program": "dft", "energy_above_hull_meV_per_atom": 198}, "notes_on_the_results": {"notes": ["By their coarse meshes of k-points, the list's energies can be several meV off.", "The crystal's relaxation began in space group P4/mmm with 4 atoms in the primitive cell, and didn't keep that symmetry.", "Another structure of this formula, one from the Materials Project in space group Fm-3m, lies 21 meV per atom below the crystal.", "Spins are opposed in all of the Cr–Fe pairs at 2.42 Å and in none at 2.63 Å. The spins form (001) layers 1.3 to 1.7 Å apart, two up and two down.", "This is the lowest state found from 22 collinear starts. The list's distances and energies, per Fe or Cr atom, are from rougher runs with fewer k-points, on one structure from earlier in the search, far from the final one. With the two compared states relaxed and with the full k-points, this state lies 140 meV per Fe or Cr atom below the state whose large Cr spins are parallel. The list leaves out further states, from +72 up."]}}